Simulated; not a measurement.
{"material": "amorphous InGaZnO₄", "defect": "Ir in place of Ga", "method": "These results are calculated by density functional theory, in the hybrid HSE06 unless a key names another functional. The film is modelled by 6 periodic cells, with no surface, which were chosen from 8 for a low energy and a wide gap. First the learned potential PET-MAD-S 1.6 quenched them from the melt at about 60 K/ps, with springs to keep hot anions from pairing. r²SCAN then aged each by keeping whichever of over 100 local disturbances lowered it, and r²SCAN+rVV10 relaxed it to zero stress. Plain r²SCAN then relaxed its atoms once more. Each site is a random Ga atom of a cell. The film only relaxes about the defect, and isn't melted or annealed with it, so an impurity that was there during growth may be bonded otherwise. Our plane-wave PAW DFT code relaxed each charge at fixed volume and spin, first in r²SCAN (500 eV) from distorted starts and from the neighbouring charges' structures, and then in HSE06 (450 eV) from the best of those, at the k-point (¼, ¼, ¼), with Γ too for the band edges. Spin–orbit coupling and zero-point motion are left out. Charged cells have Kumagai and Oba's correction, and vertical levels that of Gake et al., both in our own code, with the film's dielectric constants from perturbation theory in r²SCAN, at Γ in one to three of its cells.", "known_error": "In our tests, mostly on vacancies, H and main-group guests in oxides and nitrides, a site's thermodynamic level in HSE06 moved by 0.05 eV in VASP at the same structures (root mean square), by 0.2 in a cell four times as large, and by 0.2 with 60% more starts, which moved a mean of six sites by 0.1. Most hardly moved, and a few by 1 eV or more. Those starts moved HSE06's vertical levels by 0.4 eV, and formation energies in both HSE06 and r²SCAN by 0.2, apart from two sites in Si₃N₄. Where we compared them, HSE06's gaps of such cells lay from about 1.5 eV under measured ones (SiO₂ and AlN) to about 1 over (Nb₂O₅), so whether a level near an edge is in a real film's gap isn't settled.", "check_against_measurements": "In HSE06, eleven vertical levels in amorphous oxides were 0.9 eV from measured absorption, photoemission and detrapping energies (root mean square), which misses our bar of 0.6, though an absorption also has the attraction that these leave out. The error in a change was 1.2 eV, against 2.1 for predicting none. HSE06's thermodynamic levels in two silicate glasses failed against redox potentials in melts: under 80% of pairs were in order, and changes were worse than predicting none. A melt compensates each charge and these cells don't, and the errors follow the defect's charge, by about 1 eV for each unit.", "definitions": "A level is the Fermi level at which two relaxed charges are equal in energy, whatever barrier lies between them. A vertical level keeps the atoms of its first charge, and has no attraction between electron and hole. Each method's edges are its own highest filled and lowest empty levels of the same cell with nothing added. They can be tail states, and they and the film's own traps can lie on the miscoordinated atoms that a fast quench leaves. U is the level at which a charge gains an electron less that at which it loses one. It is given only at sites where every carrier is on or beside the defect, and the spin on the Ir changes in both steps with no bond between anions made or broken, so its mean needn't be the difference of the mean levels. A carrier counts as spread if under about half of it lies in a sphere of 15 atoms' volume. So small a cell can't hold a shallow, hydrogen-like state. A state with no unpaired electron is spin-restricted. Each method has its own state of each charge, which is the lowest that it found, except that one with a spread carrier has to be 0.7 eV lower to count, and one with a carrier trapped elsewhere 0.5 eV. Charges that weren't tried can be lower, as the film itself can trap further carriers. A bond is any contact within 0.45 Å of the covalent radii's sum that no third atom bridges at over 80°. Formation energies have the Fermi level at the method's own valence edge, and exchange atoms with fcc Ir and α-Ga. They leave out what the glass itself gained, where undoing the defect shows a gain. If the Ir held all the change, its formal valence would be the charge plus 3. An atom's spin or share is that in its Voronoi cell.", "charges_tried": ["+2", "+1", "0", "−1", "−2"], "site": "5 of 6", "place_angstrom": [9.24, 5.79, 5.77], "bonds_of_the_Ga_that_was_there_in_r2scan": "O at 1.81, O at 1.82, O at 1.84, O at 1.86 Å", "the_host_cells_atoms_by_number_of_bonds_in_r2scan": {"Ga": {"4": 8, "5": 6, "6": 1}, "In": {"5": 9, "6": 6}, "O": {"3": 26, "4": 33, "5": 1}, "Zn": {"4": 9, "5": 6}}, "structure_before_relaxing_made_from_the_r2scan_host": {"lattice_angstrom": [[10.6, -0.059, 0.395], [-0.066, 11.175, 0.141], [0.393, 0.138, 10.858]], "positions_angstrom": {"Ga1": [1.38, 1.58, 4.5], "Ga2": [7.53, 7.0, 7.79], "Ga3": [9.62, 3.79, 11.62], "Ga4": [6.83, 8.03, 1.94], "Ga5": [1.79, 3.6, 10.09], "Ga6": [7.7, 9.01, 9.91], "Ga7": [8.9, 9.95, 2.84], "Ga8": [10.63, 9.94, 10.48], "Ga9": [6.16, 10.02, 4.34], "Ga10": [10.18, 0.3, 7.82], "Ga11": [4.55, 5.73, 8.02], "Ga12": [0.6, 0.94, 1.08], "Ga13": [3.79, 7.86, 2.95], "Ga14": [2.96, 10.73, 3.1], "In15": [4.74, 8.88, 8.29], "In16": [4.04, 1.18, 6.01], "In17": [5.61, 6.95, 5.17], "In18": [6.97, 5.19, 2.85], "In19": [2.23, 6.42, 6.03], "In20": [8.05, 1.34, 9.71], "In21": [6.56, 4.03, 5.97], "In22": [4.73, 2.64, 8.94], "In23": [10.04, 5.07, 8.82], "In24": [2.7, 0.05, 8.93], "In25": [8.59, 1.82, 3.44], "In26": [10.65, 8.45, 7.77], "In27": [0.81, 7.82, 3.64], "In28": [9.82, 7.12, 0.9], "In29": [0.23, 4.5, 3.02], "O30": [0.6, 2.84, 11.37], "O31": [8.21, 6.08, 9.19], "O32": [2.21, 4.14, 2.46], "O33": [0.51, 6.43, 2.05], "O34": [2.48, 11.25, 4.87], "O35": [0.88, 3.6, 8.49], "O36": [1.32, 8.24, 10.39], "O37": [10.33, 5.34, 10.89], "O38": [8.12, 6.76, 2.06], "O39": [5.58, 7.15, 3.04], "O40": [2.74, 2.77, 5.14], "O41": [0.54, 1.57, 6.31], "O42": [2.83, 6.67, 3.99], "O43": [5.39, 4.55, 9.18], "O44": [3.86, 10.44, 7.25], "O45": [8.47, 1.33, 7.61], "O46": [1.84, 1.09, 2.49], "O47": [6.68, 8.7, 5.5], "O48": [3.15, 2.37, 10.46], "O49": [8.86, 3.96, 2.55], "O50": [7.97, 11.05, 4.67], "O51": [1.2, -0.35, -0.07], "O52": [6.78, 8.56, 8.34], "O53": [3.13, 1.77, 7.86], "O54": [9.65, 8.81, 4.06], "O55": [5.58, 0.54, 4.77], "O56": [8.51, 3.34, 10.25], "O57": [6.19, 5.92, 7.02], "O58": [2.16, 9.14, 2.52], "O59": [5.65, 2.38, 6.96], "O60": [4.06, 10.01, 10.06], "O61": [4.07, 7.58, 6.56], "O62": [4.29, 9.35, 4.07], "O63": [10.51, 2.56, 4.36], "O64": [3.48, 7.29, 1.2], "O65": [7.12, 10.67, 10.28], "O66": [7.86, 2.65, 5.19], "O67": [10.95, 5.73, 5.14], "O68": [5.98, 4.92, 0.96], "O69": [9.68, 0.44, 2.34], "O70": [9.35, 9.18, 1.2], "O71": [4.34, 11.2, 1.99], "O72": [1.4, 8.38, 5.66], "O73": [4.21, 7.08, 9.25], "O74": [0.95, 6.62, 7.83], "O75": [9.0, 7.33, 6.73], "O76": [7.11, 1.85, 1.99], "O77": [5.32, 4.84, 4.45], "O78": [6.61, 8.07, 11.09], "O79": [1.01, 10.21, 8.31], "O80": [9.51, 10.02, 7.08], "O81": [9.87, 11.61, 9.85], "O82": [7.02, 9.69, 2.68], "O83": [9.47, 8.56, 9.65], "O84": [2.6, 5.19, 10.42], "O85": [4.55, 2.83, 2.53], "O86": [6.02, 1.85, 10.33], "O87": [9.13, 4.42, 7.02], "O88": [7.72, 5.6, 4.8], "O89": [3.25, 4.88, 7.04], "Zn90": [2.38, 8.95, 0.52], "Zn91": [7.26, 0.97, 6.08], "Zn92": [7.14, 4.77, 10.0], "Zn93": [3.66, 4.05, 3.83], "Zn94": [3.07, 9.4, 5.75], "Zn95": [8.57, 9.28, 5.63], "Zn96": [1.99, 3.18, 6.99], "Zn97": [5.28, 6.62, 10.97], "Zn98": [5.12, -0.26, 0.12], "Zn99": [5.55, 1.21, 2.92], "Zn100": [2.28, 5.76, 1.36], "Zn101": [5.82, 2.95, 1.01], "Zn102": [2.97, 2.49, 1.53], "Zn103": [9.54, 2.65, 6.36], "Zn104": [2.14, 6.77, 9.43], "Ir105": [9.24, 5.79, 5.77]}}, "gap_in_hse06_ev": 2.5, "gap_in_r2scan_ev": 1.34, "levels": [{"charges": "+2/+1", "above_valence_edge_in_hse06_ev": 1.48, "below_conduction_edge_in_hse06_ev": 1.03, "above_valence_edge_in_r2scan_ev": 0.86}, {"charges": "+1/0", "above_valence_edge_in_hse06_ev": 2.22, "below_conduction_edge_in_hse06_ev": 0.29, "above_valence_edge_in_r2scan_ev": 1.27}, {"charges": "0/−1", "above_valence_edge_in_hse06_ev": 2.8, "below_conduction_edge_in_hse06_ev": -0.29, "above_valence_edge_in_r2scan_ev": 1.7, "notes_on_hse06": ["Here it lies above the conduction edge, so charge −1 is at best metastable."]}, {"charges": "−1/−2", "above_valence_edge_in_hse06_ev": 2.47, "below_conduction_edge_in_hse06_ev": 0.04, "above_valence_edge_in_r2scan_ev": 1.66, "notes_on_hse06": ["Here neither charge is the lowest anywhere in the gap."]}, {"charges": "0/−2", "above_valence_edge_in_hse06_ev": 2.63, "below_conduction_edge_in_hse06_ev": -0.13, "above_valence_edge_in_r2scan_ev": 1.68, "notes_on_hse06": ["Here it lies above the conduction edge, so charge −2 is at best metastable."]}], "vertical_levels": [{"from_charge": "+2", "to_charge": "+1", "above_valence_edge_in_hse06_ev": 2.41, "below_conduction_edge_in_hse06_ev": 0.09}, {"from_charge": "+1", "to_charge": "+2", "above_valence_edge_in_hse06_ev": 0.6, "below_conduction_edge_in_hse06_ev": 1.91}, {"from_charge": "+1", "to_charge": "0", "above_valence_edge_in_hse06_ev": 3.24, "below_conduction_edge_in_hse06_ev": -0.73, "notes_on_hse06": ["Here it lies within the conduction band."]}, {"from_charge": "0", "to_charge": "+1", "above_valence_edge_in_hse06_ev": 0.93, "below_conduction_edge_in_hse06_ev": 1.57}, {"from_charge": "−1", "to_charge": "0", "above_valence_edge_in_hse06_ev": 1.47, "below_conduction_edge_in_hse06_ev": 1.03}, {"from_charge": "−2", "to_charge": "−1", "above_valence_edge_in_hse06_ev": 1.36, "below_conduction_edge_in_hse06_ev": 1.14}], "u_by_charge_in_hse06_ev": {"+1": 0.74, "0": 0.58, "−1": -0.33}, "states_in_hse06": [{"charge": "+2", "unpaired_electrons": 2, "carriers": "on or beside the defect", "lowest_of_the_charges_tried_at_fermi_levels": "below 1.48 eV", "formation_energy_in_r2scan_ev": 3.39, "correction_included_in_hse06_ev": 0.58, "bonds_of_the_added_Ir": "O at 1.82, O at 1.89, O at 1.94, O at 2.01, O at 2.02, O at 2.13 Å", "atoms_with_most_spin": [{"atom": "Ir105", "spin": 1.09}, {"atom": "O88", "spin": 0.47, "from_the_added_atom_angstrom": 1.8, "bonds": "Ir at 1.82, In at 2.29, In at 2.40 Å"}, {"atom": "O87", "spin": 0.23, "from_the_added_atom_angstrom": 1.9, "bonds": "Ir at 1.89, Zn at 1.95, In at 2.03 Å"}], "other_minima": [{"uncorrected_energy_over_this_in_hse06_ev": 0.39, "unpaired_electrons": 0}], "unpaired_electrons_tried_in_either_method": [0, 2, 4], "starts": {"HSE06": 3, "r²SCAN": 18}, "largest_force_ev_per_angstrom": 0.015, "relaxed_positions_of_atoms_that_moved_over_0.15_angstrom": {"Ga2": [7.74, 7.06, 7.95], "Ga3": [9.91, 3.85, 11.64], "Ga5": [1.99, 3.55, 10.03], "Ga6": [7.69, 9.23, 9.93], "Ga7": [8.82, 10.14, 2.7], "Ga9": [5.84, 9.92, 4.26], "Ga11": [4.28, 5.77, 7.91], "Ga13": [3.68, 7.67, 3.05], "In16": [4.02, 1.03, 5.97], "In17": [5.84, 6.95, 5.14], "In18": [7.0, 4.96, 2.73], "In19": [1.99, 6.29, 5.95], "In20": [8.17, 1.48, 9.72], "In21": [6.25, 3.89, 6.19], "In23": [10.19, 5.08, 8.98], "In25": [8.62, 2.11, 3.57], "In27": [0.56, 7.95, 3.64], "O30": [0.83, 2.83, 11.36], "O31": [8.25, 5.95, 9.25], "O33": [0.48, 6.57, 2.1], "O37": [10.6, 5.43, 10.97], "O38": [7.94, 6.65, 1.75], "O42": [2.94, 6.32, 4.08], "O43": [5.51, 4.44, 8.23], "O44": [3.82, 10.27, 7.22], "O45": [8.6, 1.49, 7.62], "O46": [1.72, 0.99, 2.47], "O47": [6.68, 8.87, 5.5], "O48": [3.37, 2.37, 10.45], "O49": [9.08, 4.05, 2.52], "O50": [8.14, 11.59, 4.86], "O53": [3.23, 1.65, 7.86], "O54": [9.61, 9.19, 4.03], "O55": [5.51, 0.45, 4.64], "O56": [8.85, 3.4, 10.26], "O57": [7.04, 5.85, 6.63], "O59": [5.76, 2.0, 6.89], "O61": [4.41, 7.22, 6.68], "O62": [4.13, 9.16, 4.15], "O65": [7.01, 10.91, 10.21], "O66": [8.14, 3.67, 5.24], "O67": [10.74, 5.8, 5.13], "O68": [5.86, 5.02, 0.77], "O69": [9.39, 0.68, 2.14], "O71": [4.41, 11.1, 2.08], "O76": [6.9, 2.68, 2.51], "O77": [5.51, 4.82, 4.48], "O78": [6.44, 8.49, 11.2], "O84": [2.76, 5.16, 10.34], "O85": [4.31, 2.85, 2.52], "O86": [6.37, 2.56, 10.16], "O87": [9.6, 4.52, 7.12], "O88": [8.0, 6.28, 4.32], "O89": [3.02, 4.83, 6.96], "Zn91": [7.3, 0.96, 6.26], "Zn92": [7.18, 4.54, 9.96], "Zn93": [3.63, 4.23, 3.84], "Zn94": [2.9, 9.43, 5.73], "Zn95": [8.5, 9.63, 5.56], "Zn98": [5.15, -0.85, 0.32], "Zn99": [5.46, 1.39, 2.97], "Zn101": [5.47, 3.11, 1.04], "Zn102": [2.71, 2.5, 1.58], "Ir105": [8.84, 5.61, 5.78]}}, {"charge": "+1", "unpaired_electrons": 1, "carriers": "on or beside the defect", "lowest_of_the_charges_tried_at_fermi_levels": "above 1.48 eV and below 2.22 eV", "formation_energy_in_r2scan_ev": 4.25, "correction_included_in_hse06_ev": 0.16, "bonds_of_the_added_Ir": "O at 1.92, O at 1.96, O at 1.97, O at 2.03, O at 2.03, O at 2.15 Å", "atoms_with_most_spin": [{"atom": "Ir105", "spin": 0.62}, {"atom": "O88", "spin": 0.19, "from_the_added_atom_angstrom": 1.9, "bonds": "Ir at 1.92, In at 2.14, In at 2.17 Å"}], "other_minima": [{"uncorrected_energy_over_this_in_hse06_ev": 0.26, "unpaired_electrons": 1}, {"uncorrected_energy_over_this_in_hse06_ev": 0.46, "unpaired_electrons": 3}], "unpaired_electrons_tried_in_either_method": [1, 3, 5], "starts": {"HSE06": 5, "r²SCAN": 19}, "largest_force_ev_per_angstrom": 0.023, "relaxed_positions_of_atoms_that_moved_over_0.15_angstrom": {"Ga2": [7.73, 6.99, 7.9], "Ga3": [9.98, 3.86, 11.65], "Ga5": [2.05, 3.57, 10.05], "Ga6": [7.68, 9.21, 9.9], "Ga7": [8.88, 10.13, 2.76], "Ga9": [5.89, 9.94, 4.27], "Ga11": [4.26, 5.77, 7.8], "In15": [4.79, 8.75, 8.2], "In16": [4.06, 1.0, 5.95], "In17": [5.91, 6.94, 5.11], "In18": [7.05, 4.97, 2.73], "In19": [1.88, 6.31, 5.94], "In20": [8.18, 1.48, 9.72], "In21": [6.24, 3.86, 6.16], "In22": [4.84, 2.54, 8.85], "In23": [10.2, 5.05, 8.95], "In25": [8.63, 2.1, 3.58], "In27": [0.67, 7.91, 3.63], "In29": [0.27, 4.61, 3.14], "O30": [0.9, 2.84, 11.4], "O31": [8.26, 5.92, 9.23], "O35": [1.02, 3.51, 8.58], "O37": [10.61, 5.43, 10.94], "O38": [7.93, 6.66, 1.67], "O40": [2.85, 2.65, 5.13], "O42": [2.64, 6.67, 3.99], "O43": [5.43, 4.41, 8.15], "O44": [3.83, 10.26, 7.18], "O45": [8.62, 1.51, 7.63], "O47": [6.67, 8.9, 5.54], "O48": [3.44, 2.42, 10.46], "O49": [9.12, 4.04, 2.52], "O50": [8.18, 11.54, 4.82], "O53": [3.25, 1.64, 7.85], "O54": [9.69, 9.15, 4.06], "O55": [5.54, 0.48, 4.61], "O56": [8.89, 3.37, 10.3], "O57": [7.01, 5.81, 6.63], "O59": [5.8, 1.95, 6.89], "O60": [4.03, 9.86, 9.99], "O61": [4.42, 7.23, 6.61], "O62": [4.15, 9.26, 4.11], "O65": [7.0, 10.9, 10.14], "O66": [8.15, 3.62, 5.24], "O67": [10.73, 5.85, 5.1], "O68": [5.86, 5.02, 0.77], "O69": [9.42, 0.68, 2.14], "O71": [4.45, 11.09, 2.02], "O76": [6.93, 2.7, 2.49], "O78": [6.44, 8.5, 11.19], "O80": [9.38, 10.03, 7.18], "O84": [2.77, 5.19, 10.42], "O85": [4.32, 2.76, 2.48], "O86": [6.41, 2.59, 10.14], "O87": [9.79, 4.51, 7.07], "O88": [7.79, 6.24, 4.29], "O89": [2.96, 4.86, 6.88], "Zn91": [7.37, 0.93, 6.25], "Zn92": [7.25, 4.54, 10.02], "Zn94": [2.9, 9.41, 5.69], "Zn95": [8.54, 9.5, 5.58], "Zn98": [5.15, -0.88, 0.26], "Zn101": [5.45, 3.12, 1.02], "Zn102": [2.68, 2.53, 1.58], "Zn103": [9.69, 2.72, 6.41], "Ir105": [8.83, 5.59, 5.76]}}, {"charge": "0", "unpaired_electrons": 0, "carriers": "on or beside the defect", "lowest_of_the_charges_tried_at_fermi_levels": "above 2.22 eV", "formation_energy_in_r2scan_ev": 5.53, "bonds_of_the_added_Ir": "O at 1.88, O at 1.98, O at 2.03, O at 2.06, O at 2.14 Å", "other_minima": [{"uncorrected_energy_over_this_in_hse06_ev": 0.06, "unpaired_electrons": 2}, {"uncorrected_energy_over_this_in_hse06_ev": 0.14, "unpaired_electrons": 0}, {"uncorrected_energy_over_this_in_hse06_ev": 0.47, "unpaired_electrons": 2}, {"uncorrected_energy_over_this_in_hse06_ev": 0.88, "unpaired_electrons": 2, "carriers": "some away from the defect"}, {"uncorrected_energy_over_this_in_hse06_ev": 0.91, "unpaired_electrons": 4}], "unpaired_electrons_tried_in_either_method": [0, 2, 4], "starts": {"HSE06": 7, "r²SCAN": 26}, "largest_force_ev_per_angstrom": 0.009, "relaxed_positions_of_atoms_that_moved_over_0.15_angstrom": {"Ga2": [7.64, 6.91, 7.63], "Ga3": [9.78, 3.81, 11.62], "Ga7": [8.89, 10.07, 2.72], "Ga9": [5.93, 10.01, 4.26], "In18": [7.01, 4.96, 2.81], "In21": [6.32, 4.02, 5.98], "In23": [10.28, 5.17, 8.8], "In25": [8.66, 2.03, 3.57], "In27": [0.7, 7.9, 3.72], "In29": [0.2, 4.62, 3.25], "O31": [8.3, 5.86, 8.93], "O32": [2.08, 4.2, 2.52], "O41": [0.61, 1.43, 6.37], "O43": [5.51, 4.42, 9.05], "O46": [1.73, 0.99, 2.43], "O47": [6.63, 8.88, 5.5], "O49": [9.08, 4.02, 2.54], "O50": [8.13, 11.51, 4.85], "O52": [6.81, 8.39, 8.34], "O54": [9.7, 9.14, 4.05], "O56": [8.48, 3.24, 10.48], "O59": [5.75, 2.24, 6.9], "O65": [7.07, 10.66, 10.14], "O66": [8.21, 3.49, 5.27], "O67": [10.98, 5.91, 5.28], "O69": [9.42, 0.62, 2.13], "O74": [1.08, 6.75, 7.88], "O75": [9.05, 7.3, 6.49], "O76": [6.9, 2.67, 2.62], "O80": [9.34, 9.98, 7.18], "O85": [4.33, 2.87, 2.44], "O87": [10.07, 4.39, 6.95], "O88": [7.49, 5.95, 4.67], "Zn95": [8.51, 9.47, 5.56], "Zn99": [5.44, 1.43, 3.01], "Zn101": [5.64, 3.03, 1.0], "Zn102": [2.71, 2.51, 1.58], "Zn103": [9.67, 2.61, 6.49], "Ir105": [9.04, 5.43, 5.61]}}, {"charge": "−1", "unpaired_electrons": 1, "carriers": "on or beside the defect", "formation_energy_in_r2scan_ev": 7.23, "correction_included_in_hse06_ev": 0.0, "bonds_of_the_added_Ir": "O at 1.88, O at 1.99, O at 2.04, O at 2.16, In at 2.64 Å", "atoms_with_most_spin": [{"atom": "Ir105", "spin": 0.56}, {"atom": "O75", "spin": 0.13, "from_the_added_atom_angstrom": 2.2, "bonds": "Ga at 1.83, Ir at 2.16, Zn at 2.18, In at 2.20 Å"}], "other_minima": [{"uncorrected_energy_over_this_in_hse06_ev": 0.21, "unpaired_electrons": 3}, {"uncorrected_energy_over_this_in_hse06_ev": 0.42, "unpaired_electrons": 1, "carriers": "some spread over the cell"}, {"uncorrected_energy_over_this_in_hse06_ev": 0.53, "unpaired_electrons": 3, "carriers": "some away from the defect"}], "unpaired_electrons_tried_in_either_method": [1, 3], "starts": {"HSE06": 5, "r²SCAN": 18}, "largest_force_ev_per_angstrom": 0.024, "relaxed_positions_of_atoms_that_moved_over_0.15_angstrom": {"Ga2": [7.6, 6.91, 7.54], "In23": [10.26, 5.15, 8.75], "In27": [0.67, 7.88, 3.73], "In29": [0.14, 4.53, 3.16], "O31": [8.28, 5.76, 8.76], "O42": [3.37, 6.55, 4.24], "O50": [7.87, 11.14, 4.78], "O52": [6.81, 8.37, 8.32], "O54": [9.65, 9.02, 4.06], "O56": [8.43, 3.23, 10.38], "O65": [7.06, 10.61, 10.11], "O67": [11.29, 5.94, 5.19], "O74": [1.07, 6.75, 7.9], "O75": [9.08, 7.41, 6.57], "O77": [5.41, 4.71, 4.33], "O87": [10.26, 4.39, 6.8], "O88": [7.61, 5.88, 4.77], "Zn99": [5.4, 1.24, 2.91], "Ir105": [9.32, 5.55, 5.5]}}, {"charge": "−2", "unpaired_electrons": 2, "carriers": "on or beside the defect", "formation_energy_in_r2scan_ev": 8.88, "correction_included_in_hse06_ev": 0.22, "bonds_of_the_added_Ir": "O at 1.87, O at 1.89, O at 2.33, O at 2.43, In at 2.54, In at 2.76 Å", "atoms_with_most_spin": [{"atom": "Ir105", "spin": 1.34}, {"atom": "O67", "spin": 0.34, "from_the_added_atom_angstrom": 1.9, "bonds": "Ir at 1.89, In at 2.13, Zn at 2.29 Å"}, {"atom": "O88", "spin": 0.31, "from_the_added_atom_angstrom": 1.9, "bonds": "Ir at 1.87, In at 2.18, In at 2.50 Å"}], "other_minima": [{"uncorrected_energy_over_this_in_hse06_ev": 1.1, "unpaired_electrons": 2, "carriers": "some away from the defect"}], "unpaired_electrons_tried_in_either_method": [0, 2, 4], "starts": {"HSE06": 2, "r²SCAN": 14}, "largest_force_ev_per_angstrom": 0.046, "relaxed_positions_of_atoms_that_moved_over_0.15_angstrom": {"Ga2": [7.62, 7.06, 7.68], "Ga7": [8.83, 9.97, 2.68], "Ga11": [4.67, 5.74, 8.1], "In19": [2.33, 6.44, 6.19], "In21": [6.84, 4.09, 6.17], "In23": [10.08, 5.17, 8.64], "In27": [0.49, 7.72, 3.72], "In29": [0.12, 4.39, 3.07], "O42": [3.31, 6.37, 4.25], "O54": [9.63, 9.03, 3.99], "O56": [8.41, 3.25, 10.34], "O58": [2.12, 8.99, 2.62], "O63": [10.48, 2.33, 4.26], "O67": [11.38, 4.95, 6.26], "O69": [9.56, 0.45, 2.16], "O74": [1.01, 6.76, 7.94], "O76": [6.98, 1.74, 2.06], "O77": [5.63, 4.78, 4.51], "O80": [9.73, 10.12, 6.84], "O83": [9.47, 8.67, 9.52], "O87": [8.79, 4.26, 7.19], "O88": [8.07, 5.76, 4.77], "O89": [3.38, 4.88, 7.17], "Zn93": [3.74, 4.19, 3.88], "Zn96": [1.93, 3.33, 6.9], "Zn99": [5.38, 1.27, 2.99], "Ir105": [9.8, 5.62, 5.46]}}]}